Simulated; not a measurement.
{"formula": "C10H22MgO2", "space_group": "C2/c", "property": "lattice thermal conductivity", "of": {"temperature_K": 300}, "method": {"name": "the phonons' Boltzmann equation with three-phonon, four-phonon and isotope scattering, and wave-like tunnelling between branches, on forces from r²SCAN+rVV10", "program": "The DFT code, phono3py 4.13 and FourPhonon 1.3, with our own scripts for the force constants", "known_error": "In our tests near 300 K, some in PBEsol, crystals that were too anharmonic for this method or had imaginary modes came out at 0.3 to 4 times the measured value."}, "notes": ["An element's sites are numbered in the order in which the structure lists them.", "Wavevectors q are in the reciprocal axes of the conventional cell.", "The remaining notes are on the crystal's structure and ground state.", "The gap in r²SCAN+rVV10 is typically 20 to 30% too narrow, by our tests."], "caution": "Some of these results are doubtful; see the notes after them.", "structure": {"cell": {"a": 13.954, "b": 7.131, "c": 12.205, "beta": 110.36}, "sites": [["Mg", "4e", 0, 0.2077, 0.25], ["H", "8f", 0.068, 0.2132, 0.5961], ["H", "8f", 0.0652, 0.392, 0.8344], ["H", "8f", 0.084, 0.529, 0.6254], ["H", "8f", 0.1127, 0.1512, 0.9886], ["H", "8f", 0.1329, 0.4852, 0.4633], ["H", "8f", 0.1491, 0.0272, 0.6732], ["H", "8f", 0.1567, 0.0781, 0.4704], ["H", "8f", 0.1873, 0.3164, 0.15], ["H", "8f", 0.2125, 0.279, 0.3544], ["H", "8f", 0.1986, 0.3726, 0.8939], ["H", "8f", 0.2084, 0.5478, 0.2038], ["C", "8f", 0.082, 0.0619, 0.5976], ["C", "8f", 0.0959, -0.0011, 0.4861], ["C", "8f", 0.1349, 0.4737, 0.8776], ["C", "8f", 0.1433, 0.3577, 0.304], ["C", "8f", 0.1566, 0.4259, 0.1913], ["O", "8f", 0.0038, 0.0338, 0.3877]], "relaxed_in": "r²SCAN+rVV10", "starting_structure": "a measured one from the Crystallography Open Database"}, "values": {"conductivity_W_per_m_K": null}, "ground_state": {"method": "r²SCAN+rVV10", "program": "dft", "energy_above_hull_meV_per_atom": 246, "magnetic_order": "none"}, "notes_on_the_results": {"notes": ["The conductivity isn't settled, since the calculation gives its phonons a mean width of 48.1% of their frequencies, counting none as over 100%, which is too wide for the method, whose limit is 8%. That width may be the method's error, since the crystal has stiff bonds, with phonons up to 3116 cm⁻¹, and where such bonds swing, as in a molecular ion, this method can overstate four-phonon scattering. Without four-phonon scattering, whose calculated rates are unsure once they are so high, the mean width would be 5.1%. The fitted force constants give no imaginary phonon.", "Much of the heat would pass by tunnelling between modes, which this method overestimates in a crystal of weakly bound layers, chains or molecules. The solution itself came to 3.75 W/(m K), as a mean over directions. That and the figures below may be far off, and count as no values. In our tests, crystals that were too anharmonic mostly came out at 0.4 to 0.9 times their measured conductivities, but CuI at 4 times. The force constants were fitted to the forces in 70 randomly displaced supercells, with Born charges found by perturbation theory with r²SCAN.", "By direction, the solution came to 3.57 W/(m K) along a, 4.45 along b and 2.98 along c, and its principal values are 2.93, 3.87 and 4.45. The lowest lies 14° from c. The lowest isn't settled, since much of it is tunnelling between modes, which this method overestimates across weakly bound layers or chains. The middle principal value, 3.87, may be too high, since 98% of it is tunnelling between modes, which this method overestimates across weakly bound chains or molecules.", "The heat capacity is 1.69 MJ/(m³ K). In displacements as large as classical thermal motion's, the cubic forces are 13% of the harmonic ones. The strongest bonds set that figure, which says little of a loosely held atom. Over all the modes, most of which carry little heat, the phonons' widths are on average 48.1% of their frequencies, and would be 5.1% without four-phonon scattering. Four-phonon collisions make 54% of the scattering of those that carry the heat.", "Half of the heat is carried by phonons below 32 cm⁻¹, and nine tenths below 90, in a spectrum that reaches 3116 and whose widest gap runs from 1502 to 2873. Half is carried by free paths of over 2.2 nm, in modes that hold 0.48% of the heat capacity. Half is carried by phonons that are faster than 2.1 km/s, and half by those that live longer than 1.1 ps. These medians follow whichever modes still carry the heat, so more scattering can raise them.", "By frequency, in steps of 20 cm⁻¹ from zero, the shares of the heat are 7, 54, 21, 6, 2, 1, 1, 1 and 1%, with 4% above 180. By branch, counted from the lowest at each wavevector, the first 6 carry 45, 21, 6, 7, 4 and 2%, and the other 204 together 15%.", "These are the 8 modes with the largest shares of the heat on this mesh of 90 wavevectors, each with its number of equivalent wavevectors, its frequency, speed and lifetime, and their joint share: branch 1 at q = (1/3, 1/5, 0), ×4, 24 cm⁻¹, 3.1 km/s, 2.2 ps, 11.8%; branch 1 at q = (1/3, 0, 0), ×2, 15 cm⁻¹, 1.9 km/s, 6.4 ps, 6.6%; branch 2 at q = (1/3, 0, −1/3), ×2, 27 cm⁻¹, 3.4 km/s, 1.5 ps, 6.0%; branch 2 at q = (0, 1/5, 1/3), ×4, 32 cm⁻¹, 2.9 km/s, 0.93 ps, 4.7%; branch 3 at q = (0, 1/5, 0), ×2, 34 cm⁻¹, 3.1 km/s, 1.2 ps, 4.2%; branch 1 at q = (0, 0, 1/3), ×2, 24 cm⁻¹, 2.1 km/s, 2.5 ps, 4.1%; branch 1 at q = (2/3, 1/5, −1/3), ×4, 31 cm⁻¹, 2.2 km/s, 1.6 ps, 3.7%; branch 1 at q = (1/3, 0, −1/3), ×2, 26 cm⁻¹, 2.3 km/s, 1.7 ps, 3.1%. The modes nearest Γ also stand for the longer waves that the mesh misses, so their shares, and those of the lowest frequencies, depend on the mesh. The four-phonon rates are sampled at random, so the lifetime and share of a mode that is scattered mostly that way can be far off.", "It would be 7% higher without four-phonon scattering, the same with one isotope of each element, and the same by relaxation times. Tunnelling between modes gives 98% of it, or 3.7 W/(m K), which is left out of the shares of the heat above. In grains of 100 nm, whose walls scatter every phonon, it is 3.75 W/(m K), or 100% as much. That includes 3.7 W/(m K) of tunnelling, which was calculated again with the walls' scattering added to the modes' widths. Of the heat in those grains, tunnelling aside, half is carried below 32 cm⁻¹ and nine tenths below 94, and the lowest three branches carry 70%. Tunnelling isn't calculated again for the mean values without four-phonon scattering and with one isotope of each element, but is held at 3.7 W/(m K).", "By the fitted force constants, the lowest optical mode at Γ is 32 cm⁻¹, with 63% of its kinetic energy on C (29% on C3 and 11% on C5), 21% on H and 15% on O; and the lowest mode of the waves that double the cell, at the zone-boundary point q = (1, 0, 0), is 31 cm⁻¹, moving the atoms mostly along c, with 59% of its kinetic energy on C (14% on C2 and 14% on C1), 19% on O, 11% on H and 10% on Mg. Under 40 cm⁻¹ the fit can be off by tens of cm⁻¹, and can hide a weak instability. A mode can be low because its atoms are heavy, so these shares needn't show which atom is held most loosely.", "At 300 K its phonons are strongly damped. Heat then also shifts their frequencies, which is left out, and can change the value by a third or more. The widths and the four-phonon share may be too high, and the conductivity too low, since the crystal has stiff bonds, with phonons up to 3116 cm⁻¹, and where such bonds swing, as in a molecular ion, this method can overstate four-phonon scattering. Hydrogen's zero-point motion is large, and its effect on the force constants is left out. In our test, r²SCAN gave LiH 1.5 times its measured conductivity, and NaH 3 times a pressed pellet's.", "In its harmonic spectrum, by frozen waves, a mode at Γ or on the zone's boundary is too soft, beside the calculation's noise, to be sure of its frequency or that it's real.", "The remaining notes are on the crystal's structure and ground state.", "Its volume ends 6% smaller than in the measured structure from which it began. The calculation leaves out thermal and zero-point expansion."]}, "run_times": {"this_property": ["Drawing of randomly displaced supercells: 18 s on 4 vCPUs (Intel Xeon).", "r²SCAN+rVV10 single point, 74 runs: from 6 s (210 atoms, 2 k-points) to 49 s (350 atoms, 2 k-points) on 16 vCPUs, summing to 23 min.", "r²SCAN DFPT permittivity and Born charges with their ground state (70 atoms, 24 k-points, further k-points of its own for the field's response): 31 s on 16 vCPUs (Intel Xeon).", "phono3py and FourPhonon, phonon Boltzmann transport with three-phonon scattering and randomly sampled four-phonon processes, after a fit of force constants to given forces (70 atoms, 90 three-phonon q-points): 53 min on 32 vCPUs (Intel Xeon).", "Together these used 34 vCPU-hours."]}}